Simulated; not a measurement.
{"formula": "SrAgGa2Al", "space_group": "I-4m2", "property": "orbital make-up of the electronic states", "method": {"name": "r²SCAN, with Löwdin's projections of the states", "program": "our DFT code", "known_error": "In our tests on 61 crystals, our DFT code and VASP agreed within 0.05 eV on a centre and 1 point on a share nine times in ten, but another choice of orbitals often changes a share by 10 to 60% of itself, and typically moves a centre by 0.1 eV, or by 0.3 for an early metal's d and 0.7 for a metal's p."}, "notes": ["Our DFT code projects the states on free atoms' orbitals, made orthogonal by Löwdin's method, and our own script averages over energy, so counts and shares are approximate.", "A shell's centre is the mean energy of the middle 80% of its filled states, over all its element's atoms, and its marks are the means around their 10% and 90% points. Its count includes its share of the bonds, so a formally empty shell has one too.", "Energies are from the Fermi level, and states are counted down to −12 eV, or −17 for Ga 4s, Ga 4p and Al 3p. A shell may have gaps between its marks, so its centre is a mean and needn't be a level. Weight in a distant band can pull a mark far out, and the centre too.", "Densities of states are of both spins, and are converged to about 5%, except beside narrow peaks and in dips. Those at the Fermi level are averaged over about 0.1 eV, so beside a steep edge they take in its tail.", "The rest of the states lies in shells that aren't named, such as most elements' outer s, or in no orbital, as between the atoms. Most metals' empty p shells aren't projected on, so their neighbours' counts and shares take in part of that weight.", "The empty d shell of Sr is projected on for the shares, and not for the counts.", "The d shell of Sr is wide enough to take in part of the neighbours' states, so its weight at the Fermi level can be too high."], "structure": {"cell": {"a": 4.358, "c": 11.133}, "sites": [["Sr", "2a", 0, 0, 0], ["Ag", "2c", 0, 0.5, 0.25], ["Ga", "4e", 0, 0, 0.3858], ["Al", "2d", 0, 0.5, 0.75]], "relaxed_in": "r²SCAN", "starting_structure": "a calculated one from the Open Quantum Materials Database"}, "values": {"filled_shells": {"Ag 4d": {"electrons_per_atom": 9.7, "centre_eV": -5.15, "lower_mark_eV": -6.0, "upper_mark_eV": -4.0}, "Ga 4s": {"electrons_per_atom": 1.2, "centre_eV": -6.6, "lower_mark_eV": -8.7, "upper_mark_eV": -2.1}, "Ga 4p": {"electrons_per_atom": 2.6, "centre_eV": -2.47, "lower_mark_eV": -6.3, "upper_mark_eV": -0.4}, "Al 3p": {"electrons_per_atom": 2.3, "centre_eV": -3.2, "lower_mark_eV": -7.6, "upper_mark_eV": -0.7}}, "states_at_the_fermi_level_per_eV_per_atom": 0.32, "mean_states_per_eV_per_atom_in_ranges_from_the_fermi_level": {"−1.5 to 0 eV": 0.45, "−0.3 to 0 eV": 0.38, "0 to 0.3 eV": 0.29, "0 to 1.5 eV": 0.23}, "shares_at_the_fermi_level_percent": {"Ga 4p": 51, "Sr 4d": 20, "Al 3p": 13, "Ag 4d": 4, "Ga 4s": 3, "the rest": 8}, "states_at_the_fermi_level_per_eV_per_atom_of_its_element": {"Sr 4d": 0.32, "Ag 4d": 0.069, "Ga 4s": 0.028, "Ga 4p": 0.41, "Al 3p": 0.21}}, "ground_state": {"method": "r²SCAN", "program": "our DFT code", "energy_above_hull_meV_per_atom": 0, "magnetic_order": "none"}, "notes_on_the_results": {"notes": ["Within 1.5 eV of the Fermi level the density of states, per eV and atom and averaged over about 0.1 eV, is highest (0.60) at −0.80 eV. It stays above half of that from −2.78 to +0.08 eV, which reaches beyond those 1.5 eV. Within 1.5 eV of the Fermi level it is lowest (0.15) at +1.20 eV."]}, "run_times": {"this_property": ["Our DFT code, r²SCAN single point with density of states, 2 runs (5 atoms, 9×9×9 k-mesh, 16×16×16 k-mesh for the density of states): 49 to 62 s each on 4 vCPUs (AMD EPYC).", "Of these, the runs added for the analysis of the shells (methods run: r²SCAN) used 3.3 vCPU-minutes.", "Of these, the runs added for the analysis of the Fermi level (methods run: r²SCAN) used 4.1 vCPU-minutes.", "A calculation may also rest on runs that weren't added for it."]}}